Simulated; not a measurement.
{"material": "amorphous Y₀.₆Ga₀.₄O₁.₅ on monolayer MoTe₂", "family": "amorphous insulators on monolayer channels", "design": {"channel": "MoTe2", "host": "Y", "guest": "Ga", "share": 0.4, "nitrogen": 0}, "what": "one periodic stack of amorphous Y₀.₆Ga₀.₄O₁.₅ and monolayer MoTe₂, with two interfaces", "formula": "Ga23Mo12Y35H8O91Te24", "method": "A stack is periodic, with one perfect trigonal prismatic sheet of 12 formula units between the two faces of a film of the insulator. The film was melted and quenched alone by the learned potential PET-MAD, with every mass set to 25 u, and four hydrogens on each face, which extra anions balance (two H₂O in an oxide). Restraints kept it within 21 Å, the anions apart, and each hydrogen on an anion near its face. That potential, with D3's dispersion, laid the sheet on the film and set the stack's height. Then r²SCAN+rVV10 relaxed its atoms for up to about eight steps at Γ, and r²SCAN at one other k-point lined up the sheet and the film's middle by the potentials at their atoms. The insulator's edges are medians over 6 cells of the glass alone, which PET-MAD quenched and r²SCAN relaxed. They are from PBE0 with 1/ε∞ of exact exchange, in one snapshot of PET-MAD's zero-point and 300 K vibrations. The sheet is cut from the 2H crystal, as r²SCAN+rVV10 relaxes that. Its edges are the free sheet's in HSE06, each moved as spin–orbit coupling moves r²SCAN's. The code is our DFT code, but for the crystal, the spin–orbit shifts and the glass's ε∞, which are VASP's.", "check_against_measurements": {"summary": "This method failed its check, against 20 barriers for holes by photoemission on MoS₂ and WS₂ of one or more layers. A change of insulator was 1.31 eV off (root mean square), where 0.5 was allowed and predicting no change gives 1.28. The values were 1.0 eV off, and the worst, one each of TiO₂ and ZnO, 2.5 eV. Three changes of channel on silica were 0.95 eV off, against 0.57. Six conduction edges by internal photoemission were from 0.4 eV too low to 1.4 eV too high. These figures are from before hydrogen was tethered to the anions in the melt. The channel's gap, which the barrier for electrons subtracts, is unchecked, as are the density, the permittivity and the bonds.", "properties": {}}, "caveats": ["The barriers rest on the dipoles of the film's faces, which the potential and the assumed amount of hydrogen set, and the standard errors leave that out. The potential feels no long-range field, and nothing keeps a film unpolarised. So a stack's barriers are for the film's middle, between faces whose own can differ by 2 eV. An insulator that is grown on a sheet may meet it quite differently, and its screening of the sheet's gap isn't included.", "A stack has a gap if r²SCAN gives it over 0.3 eV at its one k-point. The others are averaged in, and the mean is unsound if they are the majority.", "By our own rule, a cell is partly crystallised if its cations' strongest Bragg peak is over half a perfect crystal's. Glassy ones have 0.15 to 0.4 of it, and some lie between.", "The hybrid's gaps of these glasses can miss those of real films by about 2 eV either way. Silica's is 9.9 eV against a measured 8.9 (Afanas'ev and Stesmans, 2000).", "The quick quench leaves defects in some films, such as molecules of water, or silicon with under four anions."], "this_stack": {"electron_barrier_ev": 1.883, "hole_barrier_ev": 2.225, "r2scan_gap_at_one_k_point_ev": 1.496}, "mean_of_all_stacks": {"electron_barrier_ev": 1.876, "hole_barrier_ev": 2.233, "percent_with_a_gap": 100.0}, "partly_crystallised": false, "strongest_bragg_peak_of_the_cations": 0.157, "closest_pair_across_without_hydrogen": {"atoms": "Te–O", "angstrom": 3.06}, "hydrogens_on_no_anion": 0, "oxygens_with_two_or_more_hydrogens": 0, "quench_ps": 14.7, "structure_from_learned_potential": {"lattice_angstrom": [[12.271, 0.0, 0.0], [-6.135, 10.627, 0.0], [0.0, 0.0, 25.807]], "sites_fractional": [["Mo", 0.1983, 0.6874, 0.0595], ["Te", 0.8635, 0.3504, 0.9899], ["Te", 0.8647, 0.3514, 0.1303], ["Mo", 0.3675, 0.0183, 0.0621], ["Te", 0.0306, 0.6844, 0.9902], ["Te", 0.031, 0.6841, 0.1298], ["Mo", 0.1995, 0.186, 0.0603], ["Te", 0.8647, 0.8508, 0.9926], ["Te", 0.8639, 0.8496, 0.1304], ["Mo", 0.3679, 0.5175, 0.0594], ["Te", 0.03, 0.1832, 0.9905], ["Te", 0.0313, 0.1838, 0.1292], ["Mo", 0.5313, 0.8493, 0.0607], ["Te", 0.1982, 0.5176, 0.9903], ["Te", 0.1981, 0.5178, 0.1256], ["Mo", 0.5304, 0.3504, 0.0606], ["Te", 0.2034, 0.0197, 0.9926], ["Te", 0.1987, 0.019, 0.1303], ["Mo", 0.6961, 0.6827, 0.0607], ["Te", 0.3656, 0.3508, 0.9897], ["Te", 0.3651, 0.3509, 0.1298], ["Mo", 0.8639, 0.0176, 0.061], ["Te", 0.5322, 0.6844, 0.9898], ["Te", 0.5304, 0.6818, 0.1307], ["Mo", 0.6995, 0.1849, 0.061], ["Te", 0.3664, 0.8526, 0.9909], ["Te", 0.365, 0.8499, 0.1306], ["Mo", 0.8646, 0.517, 0.0602], ["Te", 0.5329, 0.1847, 0.9916], ["Te", 0.5332, 0.1861, 0.1309], ["Mo", 0.0329, 0.8515, 0.0608], ["Te", 0.6968, 0.5158, 0.9912], ["Te", 0.6976, 0.5167, 0.13], ["Mo", 0.028, 0.3489, 0.0595], ["Te", 0.6977, 0.0172, 0.9912], ["Te", 0.6975, 0.0166, 0.1304], ["Ga", 0.7287, 0.5596, 0.5972], ["O", 0.084, 0.9366, 0.8862], ["O", 0.6791, 0.8571, 0.6085], ["O", 0.9255, 0.2896, 0.4365], ["O", 0.3783, 0.1155, 0.5337], ["O", 0.1469, 0.0812, 0.6818], ["Y", 0.5985, 0.5981, 0.4772], ["Y", 0.0962, 0.3128, 0.813], ["Y", 0.8567, 0.3, 0.7039], ["Y", 0.3363, 0.2715, 0.4059], ["O", 0.4354, 0.2872, 0.8388], ["Ga", 0.9572, 0.3569, 0.2957], ["O", 0.6447, 0.0804, 0.806], ["O", 0.7744, 0.4095, 0.8366], ["O", 0.901, 0.467, 0.5009], ["O", 0.0582, 0.7858, 0.7071], ["O", 0.4291, 0.5869, 0.4403], ["Ga", 0.0768, 0.8095, 0.781], ["O", 0.9794, 0.1757, 0.6989], ["Y", 0.2823, 0.8141, 0.6706], ["O", 0.739, 0.0991, 0.6718], ["O", 0.9048, 0.6872, 0.6151], ["O", 0.6235, 0.569, 0.2939], ["O", 0.4728, 0.3524, 0.5847], ["O", 0.1204, 0.4871, 0.3214], ["Y", 0.2868, 0.5247, 0.3753], ["O", 0.2704, 0.6791, 0.7345], ["O", 0.6135, 0.4319, 0.7643], ["O", 0.9478, 0.359, 0.6259], ["O", 0.2002, 0.5496, 0.5693], ["Y", 0.0539, 0.6346, 0.3224], ["O", 0.1991, 0.4399, 0.6763], ["Y", 0.9547, 0.6575, 0.5341], ["O", 0.7216, 0.5818, 0.4113], ["O", 0.0407, 0.3547, 0.2348], ["O", 0.1015, 0.6287, 0.6441], ["O", 0.6094, 0.3056, 0.2768], ["Ga", 0.5093, 0.7647, 0.5827], ["O", 0.2135, 0.7098, 0.2608], ["O", 0.934, 0.0625, 0.4692], ["O", 0.3618, 0.7615, 0.3835], ["O", 0.6999, 0.9986, 0.4297], ["O", 0.1678, 0.2106, 0.8645], ["O", 0.4599, 0.9426, 0.7088], ["O", 0.7375, 0.4172, 0.6105], ["Y", 0.6171, 0.3782, 0.6832], ["O", 0.9283, 0.0775, 0.5912], ["Ga", 0.4959, 0.2859, 0.5255], ["Ga", 0.3136, 0.5592, 0.7246], ["Y", 0.4382, 0.4349, 0.7909], ["Y", 0.1898, 0.9637, 0.501], ["Ga", 0.0371, 0.2328, 0.4583], ["Ga", 0.8107, 0.9348, 0.4267], ["Y", 0.718, 0.4211, 0.4515], ["O", 0.9949, 0.626, 0.8042], ["O", 0.4524, 0.5401, 0.7157], ["O", 0.463, 0.5933, 0.5485], ["O", 0.9082, 0.0634, 0.8109], ["O", 0.8641, 0.9091, 0.6806], ["Ga", 0.1526, 0.258, 0.6849], ["O", 0.5814, 0.6116, 0.8228], ["O", 0.4447, 0.065, 0.8657], ["Y", 0.5872, 0.2513, 0.8068], ["O", 0.3711, 0.4114, 0.3467], ["O", 0.6104, 0.7951, 0.3646], ["Ga", 0.2452, 0.7412, 0.4369], ["Y", 0.7858, 0.5845, 0.8028], ["O", 0.1512, 0.007, 0.7798], ["Ga", 0.2603, 0.7193, 0.5533], ["O", 0.9186, 0.8115, 0.791], ["O", 0.1539, 0.7722, 0.5343], ["O", 0.8604, 0.2047, 0.3219], ["O", 0.8752, 0.8795, 0.3772], ["O", 0.8422, 0.4935, 0.7092], ["Y", 0.9896, 0.0112, 0.7468], ["O", 0.3933, 0.1023, 0.7719], ["Ga", 0.5807, 0.0862, 0.6797], ["Y", 0.803, 0.3142, 0.5638], ["Ga", 0.0938, 0.1756, 0.571], ["O", 0.912, 0.5302, 0.3979], ["Ga", 0.5689, 0.7524, 0.8228], ["O", 0.0753, 0.4669, 0.8588], ["O", 0.3928, 0.1686, 0.3506], ["O", 0.3532, 0.4503, 0.2322], ["O", 0.2328, 0.9413, 0.6327], ["Ga", 0.9379, 0.4546, 0.8235], ["O", 0.6321, 0.5735, 0.6472], ["O", 0.3874, 0.8326, 0.5947], ["O", 0.4262, 0.7657, 0.8313], ["O", 0.6329, 0.266, 0.5099], ["Y", 0.22, 0.6453, 0.8177], ["Y", 0.9288, 0.7428, 0.4055], ["O", 0.3935, 0.6267, 0.3013], ["O", 0.7065, 0.8042, 0.4735], ["O", 0.7345, 0.5686, 0.5257], ["O", 0.1539, 0.5537, 0.4363], ["O", 0.21, 0.2531, 0.7533], ["Ga", 0.9639, 0.6266, 0.6755], ["O", 0.673, 0.3029, 0.3788], ["O", 0.6513, 0.2359, 0.7194], ["Ga", 0.453, 0.504, 0.2889], ["Y", 0.2771, 0.4996, 0.5012], ["O", 0.702, 0.8808, 0.862], ["O", 0.3398, 0.9193, 0.4594], ["Ga", 0.2825, 0.1381, 0.7346], ["O", 0.1387, 0.778, 0.389], ["Y", 0.4168, 0.4801, 0.6271], ["Y", 0.3144, 0.9782, 0.3847], ["O", 0.1944, 0.3354, 0.427], ["O", 0.8956, 0.4655, 0.2887], ["O", 0.4521, 0.6777, 0.6448], ["Y", 0.4963, 0.8316, 0.3166], ["O", 0.72, 0.1187, 0.5498], ["O", 0.2697, 0.4886, 0.7931], ["Y", 0.3295, 0.1455, 0.617], ["Y", 0.7504, 0.1662, 0.3869], ["O", 0.2289, 0.0672, 0.4285], ["Ga", 0.7335, 0.9998, 0.8072], ["Y", 0.2352, 0.5272, 0.2461], ["Y", 0.0429, 0.9046, 0.6365], ["Y", 0.2789, 0.0959, 0.8478], ["Y", 0.7386, 0.7686, 0.316], ["Ga", 0.1097, 0.4853, 0.6293], ["O", 0.9864, 0.8055, 0.4837], ["O", 0.4046, 0.2622, 0.6893], ["Y", 0.886, 0.8849, 0.8634], ["O", 0.3289, 0.7063, 0.4915], ["Y", 0.766, 0.9758, 0.535], ["Ga", 0.8501, 0.0464, 0.6545], ["Ga", 0.5447, 0.1942, 0.3318], ["Y", 0.5198, 0.8056, 0.4449], ["O", 0.9528, 0.3478, 0.7756], ["Y", 0.6366, 0.7519, 0.685], ["O", 0.5563, 0.878, 0.5252], ["O", 0.6508, 0.8526, 0.7612], ["O", 0.8001, 0.681, 0.881], ["Y", 0.5145, 0.0355, 0.5465], ["O", 0.111, 0.2931, 0.5231], ["O", 0.8972, 0.6888, 0.3203], ["O", 0.6604, 0.859, 0.2636], ["O", 0.2281, 0.8342, 0.8085], ["Ga", 0.9838, 0.4604, 0.4397], ["O", 0.4972, 0.3711, 0.4645], ["O", 0.1311, 0.0459, 0.5667], ["Y", 0.7447, 0.4894, 0.3248], ["Y", 0.4376, 0.9406, 0.7934], ["O", 0.5299, 0.0376, 0.3422], ["O", 0.222, 0.2792, 0.6179], ["O", 0.5211, 0.1261, 0.6213], ["H", 0.685, 0.8966, 0.2297], ["H", 0.0142, 0.2722, 0.221], ["H", 0.2164, 0.76, 0.2315], ["H", 0.5476, 0.294, 0.2511], ["H", 0.0875, 0.8645, 0.8989], ["H", 0.7137, 0.6444, 0.8921], ["H", 0.4809, 0.0531, 0.8967], ["H", 0.1621, 0.2192, 0.9013]]}, "structure_after_r2scan": {"lattice_angstrom": [[12.271, 0.0, 0.0], [-6.135, 10.627, 0.0], [0.0, 0.0, 25.807]], "sites_fractional": [["Mo", 0.2204, 0.7123, 0.0544], ["Te", 0.8851, 0.3757, 0.984], ["Te", 0.8856, 0.3772, 0.1259], ["Mo", 0.3905, 0.0425, 0.0556], ["Te", 0.0524, 0.7085, 0.9844], ["Te", 0.0527, 0.7099, 0.1241], ["Mo", 0.2224, 0.2125, 0.0548], ["Te", 0.883, 0.8744, 0.9863], ["Te", 0.8861, 0.8746, 0.1248], ["Mo", 0.389, 0.5409, 0.0554], ["Te", 0.0507, 0.2094, 0.9868], ["Te", 0.0527, 0.2089, 0.1237], ["Mo", 0.5513, 0.8729, 0.055], ["Te", 0.2205, 0.5424, 0.9857], ["Te", 0.2204, 0.544, 0.1225], ["Mo", 0.55, 0.3734, 0.0553], ["Te", 0.2251, 0.0454, 0.9864], ["Te", 0.2207, 0.043, 0.1238], ["Mo", 0.7173, 0.7082, 0.0554], ["Te", 0.3871, 0.3763, 0.9839], ["Te", 0.3866, 0.3749, 0.1261], ["Mo", 0.8844, 0.0406, 0.0554], ["Te", 0.5519, 0.7075, 0.9844], ["Te", 0.5523, 0.7076, 0.1257], ["Mo", 0.7213, 0.2116, 0.0557], ["Te", 0.3879, 0.8761, 0.9846], ["Te", 0.3867, 0.8747, 0.1252], ["Mo", 0.8864, 0.5413, 0.0547], ["Te", 0.5552, 0.2102, 0.9856], ["Te", 0.554, 0.2097, 0.1256], ["Mo", 0.0526, 0.8756, 0.0541], ["Te", 0.7172, 0.5403, 0.9858], ["Te", 0.7187, 0.5409, 0.1246], ["Mo", 0.0491, 0.376, 0.0551], ["Te", 0.7184, 0.0425, 0.9857], ["Te", 0.7183, 0.0413, 0.1247], ["Ga", 0.7244, 0.562, 0.5961], ["O", 0.0632, 0.9187, 0.8839], ["O", 0.6828, 0.8806, 0.6172], ["O", 0.9254, 0.2881, 0.436], ["O", 0.3801, 0.1243, 0.5349], ["O", 0.1505, 0.0676, 0.6782], ["Y", 0.5907, 0.5899, 0.4766], ["Y", 0.0988, 0.3084, 0.8179], ["Y", 0.8512, 0.276, 0.7073], ["Y", 0.3337, 0.2548, 0.41], ["O", 0.4109, 0.268, 0.831], ["Ga", 0.9634, 0.3613, 0.2964], ["O", 0.6279, 0.0611, 0.8008], ["O", 0.7618, 0.3809, 0.8337], ["O", 0.9057, 0.4651, 0.5049], ["O", 0.0708, 0.7911, 0.7039], ["O", 0.4287, 0.586, 0.4382], ["Ga", 0.0808, 0.8258, 0.7758], ["O", 0.9673, 0.1648, 0.6945], ["Y", 0.2564, 0.8163, 0.6679], ["O", 0.725, 0.0861, 0.6769], ["O", 0.8943, 0.6993, 0.6162], ["O", 0.6249, 0.5627, 0.3006], ["O", 0.4801, 0.3439, 0.593], ["O", 0.1259, 0.4865, 0.3237], ["Y", 0.2827, 0.5067, 0.3786], ["O", 0.2581, 0.6816, 0.732], ["O", 0.6066, 0.4293, 0.7647], ["O", 0.9404, 0.3529, 0.6312], ["O", 0.2056, 0.5404, 0.5747], ["Y", 0.0624, 0.638, 0.3317], ["O", 0.1806, 0.4407, 0.6812], ["Y", 0.9648, 0.6523, 0.5437], ["O", 0.7264, 0.5826, 0.413], ["O", 0.0475, 0.3662, 0.2339], ["O", 0.0771, 0.6262, 0.6317], ["O", 0.6166, 0.3052, 0.2815], ["Ga", 0.5155, 0.8096, 0.5949], ["O", 0.2374, 0.723, 0.2709], ["O", 0.9252, 0.0563, 0.4682], ["O", 0.3639, 0.7783, 0.3902], ["O", 0.6958, 0.0045, 0.4391], ["O", 0.1586, 0.1918, 0.8662], ["O", 0.4405, 0.9339, 0.7042], ["O", 0.7494, 0.43, 0.6125], ["Y", 0.6131, 0.379, 0.6817], ["O", 0.9286, 0.053, 0.5937], ["Ga", 0.4992, 0.2935, 0.5288], ["Ga", 0.3037, 0.5616, 0.7263], ["Y", 0.431, 0.4297, 0.7885], ["Y", 0.1969, 0.9562, 0.5092], ["Ga", 0.0302, 0.2253, 0.4591], ["Ga", 0.7914, 0.9232, 0.4264], ["Y", 0.7234, 0.4243, 0.4555], ["O", 0.9931, 0.591, 0.8062], ["O", 0.4443, 0.5466, 0.7156], ["O", 0.4474, 0.5312, 0.5418], ["O", 0.8855, 0.0328, 0.8083], ["O", 0.8538, 0.8984, 0.6833], ["Ga", 0.141, 0.267, 0.6847], ["O", 0.5286, 0.5867, 0.8373], ["O", 0.439, 0.0596, 0.8622], ["Y", 0.5713, 0.239, 0.8034], ["O", 0.3662, 0.394, 0.3487], ["O", 0.6248, 0.8112, 0.3728], ["Ga", 0.2379, 0.7294, 0.448], ["Y", 0.8008, 0.566, 0.7952], ["O", 0.1424, 0.0057, 0.7789], ["Ga", 0.2619, 0.7062, 0.5552], ["O", 0.9158, 0.7929, 0.7857], ["O", 0.156, 0.7341, 0.5138], ["O", 0.8664, 0.2087, 0.3221], ["O", 0.876, 0.8748, 0.3834], ["O", 0.8318, 0.5194, 0.7122], ["Y", 0.9867, 0.0155, 0.7433], ["O", 0.3796, 0.0854, 0.7671], ["Ga", 0.569, 0.0814, 0.6803], ["Y", 0.8061, 0.3172, 0.5667], ["Ga", 0.0879, 0.1809, 0.5713], ["O", 0.917, 0.5308, 0.4026], ["Ga", 0.5382, 0.736, 0.8298], ["O", 0.0671, 0.4452, 0.8646], ["O", 0.396, 0.1554, 0.3569], ["O", 0.3596, 0.4583, 0.2349], ["O", 0.1958, 0.9128, 0.6075], ["Ga", 0.926, 0.422, 0.8286], ["O", 0.6265, 0.5709, 0.647], ["O", 0.3726, 0.8327, 0.5972], ["O", 0.4015, 0.7592, 0.8347], ["O", 0.6349, 0.268, 0.5142], ["Y", 0.1953, 0.6335, 0.818], ["Y", 0.9349, 0.7474, 0.4151], ["O", 0.3986, 0.6216, 0.3099], ["O", 0.6976, 0.8006, 0.4781], ["O", 0.7375, 0.5657, 0.5252], ["O", 0.1571, 0.5464, 0.4377], ["O", 0.19, 0.2417, 0.7507], ["Ga", 0.9531, 0.6373, 0.6728], ["O", 0.6792, 0.3023, 0.3826], ["O", 0.6477, 0.235, 0.7178], ["Ga", 0.4542, 0.4972, 0.2936], ["Y", 0.2751, 0.4859, 0.5025], ["O", 0.6825, 0.8645, 0.8636], ["O", 0.3712, 0.9308, 0.4713], ["Ga", 0.2769, 0.1378, 0.7337], ["O", 0.1426, 0.7787, 0.4003], ["Y", 0.4139, 0.4759, 0.6235], ["Y", 0.3307, 0.9692, 0.3947], ["O", 0.1939, 0.3228, 0.4319], ["O", 0.907, 0.4744, 0.2928], ["O", 0.4602, 0.6762, 0.6367], ["Y", 0.4961, 0.8286, 0.3228], ["O", 0.7247, 0.1227, 0.5546], ["O", 0.2572, 0.4858, 0.7922], ["Y", 0.3236, 0.1415, 0.6171], ["Y", 0.7524, 0.1629, 0.3871], ["O", 0.2332, 0.0538, 0.4352], ["Ga", 0.7124, 0.9763, 0.8061], ["Y", 0.2432, 0.5342, 0.2498], ["Y", 0.022, 0.9187, 0.6249], ["Y", 0.2656, 0.0784, 0.8477], ["Y", 0.7393, 0.7602, 0.3236], ["Ga", 0.0993, 0.4849, 0.6306], ["O", 0.9882, 0.8028, 0.4966], ["O", 0.3991, 0.265, 0.6911], ["Y", 0.8643, 0.8583, 0.8567], ["O", 0.3395, 0.6937, 0.4967], ["Y", 0.7689, 0.9832, 0.5324], ["Ga", 0.8239, 0.0234, 0.652], ["Ga", 0.5495, 0.1929, 0.3359], ["Y", 0.5144, 0.8074, 0.4512], ["O", 0.945, 0.3193, 0.7795], ["Y", 0.6281, 0.7387, 0.6881], ["O", 0.5578, 0.8853, 0.5314], ["O", 0.6208, 0.823, 0.7645], ["O", 0.7637, 0.6552, 0.8679], ["Y", 0.5177, 0.0495, 0.5418], ["O", 0.0865, 0.2921, 0.5254], ["O", 0.9069, 0.6914, 0.3283], ["O", 0.655, 0.8432, 0.2693], ["O", 0.2112, 0.8291, 0.8113], ["Ga", 0.9869, 0.458, 0.4437], ["O", 0.5015, 0.3674, 0.4649], ["O", 0.1392, 0.066, 0.5619], ["Y", 0.754, 0.491, 0.3303], ["Y", 0.4212, 0.9253, 0.7895], ["O", 0.5431, 0.0388, 0.3459], ["O", 0.2135, 0.2833, 0.6196], ["O", 0.5054, 0.1157, 0.6218], ["H", 0.6633, 0.8525, 0.2323], ["H", 0.0243, 0.2849, 0.2196], ["H", 0.2384, 0.7761, 0.2431], ["H", 0.5601, 0.2958, 0.2538], ["H", 0.0708, 0.8461, 0.8931], ["H", 0.6723, 0.6239, 0.8655], ["H", 0.4799, 0.0426, 0.8902], ["H", 0.1074, 0.1573, 0.8967]]}, "definitions": "The barrier for holes is the channel's valence edge less the insulator's, and that for electrons is the insulator's conduction edge less the channel's. By our own rule, the glass's valence edge passes over one filled level for every 20 anions, which in oxides usually puts it 0.2 to 0.7 eV under the highest, and with nitrogen can put it further. Its conduction edge passes over up to as many empty levels that are spread over fewer than ten atoms.", "run_times": ["r²SCAN and HSE06 on the channel in our DFT code, 2 runs (3 to 12 atoms): 17 to 235 s each on 16 vCPUs (AMD EPYC, Intel Xeon).", "melt, quench and vibrations of the glass with PET-MAD, 6 runs (105 atoms): 2,072 to 2,583 s each on 4 vCPUs (AMD EPYC).", "r²SCAN relaxation of the glass in our DFT code, 6 runs (105 atoms): 153 to 570 s each on 16 vCPUs (AMD EPYC, Intel Xeon).", "levels of the glass in our DFT code, once with HSE06 and twice with dielectric-dependent PBE0, 6 runs (105 atoms): 259 to 563 s each on 16 vCPUs (AMD EPYC, Intel Xeon).", "melt and quench of the film with PET-MAD, 16 runs (157 atoms): 2,466 to 3,402 s each on 4 vCPUs (AMD EPYC).", "relaxation of the sheet on the film with PET-MAD and D3, 16 runs (193 atoms): 459 to 888 s each on 4 vCPUs (AMD EPYC, Intel Xeon).", "r²SCAN+rVV10 relaxation of the stack in our DFT code, 15 runs (193 atoms): 101 to 223 s each on 16 vCPUs (AMD EPYC, Intel Xeon).", "r²SCAN+rVV10 relaxation of the stack in our DFT code, with no result as it stopped with an error, 2 runs: 400 to 484 s each on 16 vCPUs (AMD EPYC)."]}